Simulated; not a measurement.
{"formula": "Sc3MgC", "space_group": "P6_3/mmc", "property": "optical response and colour of a metal", "method": {"name": "r²SCAN", "program": "dft", "known_error": "In our tests on 21 metals, its reflectance near 633 nm missed the measured one by 4 percentage points in the median, but by 19 to 28 in copper, TiN and AuAl₂, and in an earlier test by 38 in VN."}, "notes": ["The spectrum is that of independent particles, without local fields or spin–orbit coupling. The free electrons' damping isn't calculated, but taken as 0.1 eV. The transitions between bands are smeared by 0.1 eV, and their lifetimes, which would smooth peaks and dips, are left out.", "A reflectance is a flat surface's at normal incidence, and the colour is that of its mirror reflection in daylight. They and ε are means over polarisations. The film is free-standing and has that mean ε, and the sunlight is AM1.5G. The sphere is far smaller than the wavelength, and a value for a range is a mean over photon energy. The dip is the lowest clear local minimum from 390 to 750 nm, and its place is only rough.", "These are the figures of the magnetic order that is given, and can change much with that order. The plasma energy and colour can be far off if the moments are false.", "The lowest plasmon is taken as the first energy at which ε₁ rises through zero with an ε₂ under 2, or under 5 if that zero is sharp. The strongest peak of energy loss can lie far higher. Over 8 eV ε₁ often grazes zero, so the plasmon can be many eV wide, and another zero could have counted. Its energy hasn't been tested against measurement."], "caution": "The crystal's structure or ground state is in some doubt; see the notes after the results.", "values": {"unscreened_plasma_energy_of_free_electrons_eV": 2.08, "least_unscreened_plasma_energy_over_polarisations_eV": 1.63, "polarisation_of_plasmon_and_onset": "along c", "lowest_plasmon_eV": 11.6, "interband_onset_eV": null, "reflectance_percent": {"450 nm": 38, "550 nm": 45, "633 nm": 47, "650 nm": 46}, "permittivity_at_633_nm": {"ε1": 0.62, "ε2": 13}, "dip_in_reflectance": {"wavelength_nm": 470, "reflectance_percent": 37}, "interband_ε2": {"0.5 eV": 45, "0.75 eV": 41, "1 eV": 29, "1.25 eV": 17, "1.5 eV": 13, "2 eV": 13, "3 eV": 9.8, "5 eV": 6.7}, "colour_CIELAB": {"L*": 73, "a*": 0, "b*": 8, "C*": 8}, "sunlight_absorbed_by_an_opaque_piece_percent": 50, "daylight_through_a_10_nm_film_percent": 37, "width_of_hyperbolic_range_eV": 0.0, "absorption_of_a_small_sphere_in_water_um2_per_um3": {"400 to 700 nm": 22, "700 to 1350 nm": 8.0}, "mean_interband_ε2_from_800_to_2500_nm": 29}, "structure": {"cell": {"a": 6.536, "c": 5.62}, "sites": [["Sc", "6h", 0.8458, 0.6916, 0.25], ["Mg", "2c", "1/3", "2/3", 0.25], ["C", "2a", 0, 0, 0]], "relaxed_in": "r²SCAN", "starting_structure": "a calculated one from the Alexandria database"}, "ground_state": {"method": "r²SCAN", "program": "dft", "energy_above_hull_meV_per_atom": 67, "magnetic_order": "ferromagnetic"}, "notes_on_the_results": {"notes": ["The free electrons' plasma energy is 2.08 eV (1.6 across c and 2.8 along c). The plasmon is given for light polarised along c, where the crystal conducts best. That polarisation's ε₁ first rises through zero at 0.51 eV, but with an ε₂ of 40 that is too damped to count as a plasmon. The lowest zero that is sharp, or has little loss, is the plasmon at 11.60 eV.", "Up to 8 eV, the mean ε₂ of the transitions between bands has local peaks of 49 at 0.6 eV and 7.3 at 5.5 eV. For light polarised along c, the ε₂ of the transitions between bands is already over 1 at 0.3 eV, the lowest energy that is looked at, so no onset is given. A clear window, in which it stays under 1 just above the plasmon, is looked for only where the plasmon lies under 5 eV.", "At 633 nm, by axis, ε is 2.5 + 13i across c and −3.2 + 13i along c. Depending on the polarisation, it reflects 44% across c and 52% along c, a contrast of 9 points by the unrounded values.", "Between 0.5 and 5 eV, a small sphere of it in water absorbs with its most prominent peak at 3.44 eV, where its cross-section for each volume is 48 μm² per μm³ and ε is −0.72 + 6.0i for the polarisation that absorbs most. By 5 eV that cross-section has risen further, to 62. The sphere's plasmon needs ε₁ near −3.5 and a small ε₂.", "From 1.63 eV to 2.33 eV, ε₁ is negative for one polarisation and positive for another, and that is the widest of several such stretches. But to count as hyperbolic it has to be larger in size than ε₂ in both, and no such range is 0.05 eV wide. Within that stretch it comes nearest at 1.92 eV, where ε is 2.7 + 13i across c and −2.8 + 14i along c.", "The remaining notes are on the crystal's structure and ground state.", "The crystal lies 67 meV per atom above another structure of this formula, one from OQMD in space group Pm-3m.", "DFT often gives a metal weak moments that the real one lacks, so this one's may not be real."]}, "run_times": {"this_property": ["r²SCAN single point with independent-particle optics (10 atoms, 576 k-points, 139 bands, k·p interpolation between the k-points, spin-polarised): 69 s on 16 vCPUs (Intel Xeon)."]}}